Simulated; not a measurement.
{"formula": "C8H12F6N3P", "space_group": "P-1", "property": "relaxed structure and formation energy", "method": {"name": "r²SCAN+rVV10", "program": "dft", "known_error": "On molecular and organic crystals with hydrogen in our tests, none with a Hubbard U, it put 14 formation energies 0.1 eV per atom below their measured enthalpies, and made volumes 5% too small, on average. Its competing phases and elements may have used any of our builds. Put on one zero, their energies agreed within 0.13 meV per atom in nine of ten, but about one magnetic run in fifty ended in another state."}, "notes": ["The hull is built from a list of measured and predicted phases of these elements, in the same method. Most of those were relaxed by a learned potential and then loosely by DFT, which in a few left the potential's cell as it was.", "The formation energy leaves out zero-point energy, which matters with so much hydrogen.", "The cohesive energy is relative to free atoms, and not to free molecules.", "An organic compound can lie far above the hull and still keep, since its bonds change only over high barriers.", "The groups are judged by their atoms' distances, and leave out bonds to metals.", "A label such as C1 counts that element's sites, in the structure's order.", "The formation energy is relative to graphite, H₂ molecules, black P (measured enthalpies usually start from red P or else from white P, which lies higher), N₂ molecules and F₂ molecules.", "Our list of phases has no other structure of this formula, so none was compared.", "In a crystal of molecules, the gap in r²SCAN+rVV10 was typically 35 to 45% narrower than by G₀W₀ in our tests."], "values": {"formation_energy_eV_per_atom": -0.77, "energy_above_hull_meV_per_atom": 169, "cohesive_energy_eV_per_atom": 4.53, "band_gap_eV": 5.15, "gap_is_direct": false, "least_direct_gap_eV": 5.18, "density_g_per_cm3": 1.76, "volume_Å3_per_atom": 9.29, "magnetic_order": "none", "covalent_groups_of_non_metals_per_formula_unit": {"C8H12N3": 1, "PF6": 1}, "dimensions_of_bonding": 0, "is_polar": false, "nearest_neighbours_Å": {"C–H": 1.08, "C–N": 1.16, "P–F": 1.61}, "neighbours": {"C1 and C2": "2 H at 1.09 Å (108° apart) and 2 C at 1.45 to 1.53 Å (C–C–C 109 to 113°)", "C3": "2 H at 1.09 Å (108° apart), 1 N at 1.46 Å and 1 C at 1.52 Å (N–C–C 112°)", "C4": "1 N at 1.16 Å and 1 C at 1.45 Å (N–C–C 177°)", "C5": "1 H at 1.08 Å and 2 N at 1.33 Å (N–C–N 108°)", "C6 and C7": "1 H at 1.08 Å, 1 C at 1.36 Å and 1 N at 1.37 to 1.38 Å (C–C–N 107°)", "C8": "3 H at 1.09 Å and 1 N at 1.45 Å", "H1, H2, H3, H4, H5, H6, H7, H8, H9, H10, H11 and H12": "1 C at 1.08 to 1.09 Å", "P": "6 F (2 at 1.61, 3 at 1.62 and 1 at 1.63 Å)", "N1 and N2": "3 C at 1.33 to 1.46 Å", "N3": "1 C at 1.16 Å", "F1, F2, F3, F4, F5 and F6": "1 P at 1.61 to 1.63 Å"}, "lowest_mixture_of_other_formulas": [{"formula": "NH4F", "space_group": "P-43m", "share_of_atoms": 0.367, "formation_energy_eV_per_atom": -0.962, "structure_is_from": "our own calculations"}, {"formula": "PNH3F5", "space_group": "P2_1/c", "share_of_atoms": 0.278, "formation_energy_eV_per_atom": -1.989, "structure_is_from": "the Materials Project"}, {"formula": "C", "share_of_atoms": 0.25}, {"formula": "CH4", "space_group": "I-43m", "share_of_atoms": 0.083, "formation_energy_eV_per_atom": -0.258, "structure_is_from": "the Materials Project"}, {"formula": "PN2H", "space_group": "P2_12_12_1", "share_of_atoms": 0.022, "formation_energy_eV_per_atom": -0.521, "structure_is_from": "the Materials Project"}], "energy_above_that_mixture_meV_per_atom": 169}, "structure": {"cell": {"a": 7.845, "b": 7.888, "c": 9.297, "alpha": 87.57, "beta": 86.11, "gamma": 76.19}, "sites": [["C", "2i", 0.0017, 0.2937, 0.1206], ["C", "2i", 0.1075, 0.7221, 0.7384], ["C", "2i", 0.1975, 0.2573, 0.1416], ["C", "2i", 0.2915, 0.6872, 0.768], ["C", "2i", 0.3004, 0.9995, 0.3026], ["C", "2i", 0.315, 0.9421, 0.0717], ["C", "2i", 0.3693, 0.7885, 0.1461], ["C", "2i", 0.4018, 0.7039, 0.4095], ["H", "2i", 0.0236, 0.7931, 0.9594], ["H", "2i", 0.0401, 0.573, 0.9218], ["H", "2i", 0.07, 0.8524, 0.6884], ["H", "2i", 0.0901, 0.6283, 0.6606], ["H", "2i", 0.2256, 0.3296, 0.2306], ["H", "2i", 0.2674, 0.2939, 0.0444], ["H", "2i", 0.2797, 0.068, 0.4025], ["H", "2i", 0.302, 0.9709, 0.9582], ["H", "2i", 0.3057, 0.624, 0.4213], ["H", "2i", 0.3988, 0.7772, 0.5064], ["H", "2i", 0.4148, 0.6562, 0.111], ["H", "2i", 0.4669, 0.3774, 0.6119], ["P", "2i", 0.1229, 0.2281, 0.6803], ["N", "2i", 0.2727, 0.0719, 0.1717], ["N", "2i", 0.3588, 0.8279, 0.2896], ["N", "2i", 0.4366, 0.6579, 0.7975], ["F", "2i", 0.0134, 0.1421, 0.575], ["F", "2i", 0.0512, 0.6231, 0.2775], ["F", "2i", 0.0742, 0.1045, 0.8127], ["F", "2i", 0.1735, 0.3492, 0.5469], ["F", "2i", 0.2342, 0.3127, 0.7857], ["F", "2i", 0.2987, 0.0774, 0.6388]], "relaxed_in": "r²SCAN+rVV10", "before_relaxation": {"source": "a measured one from the Crystallography Open Database", "space_group": "P-1", "cell": {"a": 8.022, "b": 8.161, "c": 9.46, "alpha": 88.12, "beta": 87.01, "gamma": 74.95}, "sites": [["C", "2i", 0.0064, 0.2941, 0.1228], ["C", "2i", 0.1063, 0.7201, 0.7434], ["C", "2i", 0.1981, 0.2527, 0.1507], ["C", "2i", 0.288, 0.6814, 0.7774], ["C", "2i", 0.2951, 0.9962, 0.3052], ["C", "2i", 0.3134, 0.9442, 0.0786], ["C", "2i", 0.3656, 0.7946, 0.1493], ["C", "2i", 0.3954, 0.7043, 0.4076], ["H", "2i", 0.0123, 0.7843, 0.9489], ["H", "2i", 0.0304, 0.589, 0.917], ["H", "2i", 0.0699, 0.8365, 0.7025], ["H", "2i", 0.0906, 0.64, 0.6719], ["H", "2i", 0.2154, 0.3176, 0.2329], ["H", "2i", 0.2613, 0.288, 0.0674], ["H", "2i", 0.2752, 0.0534, 0.3928], ["H", "2i", 0.3079, 0.9601, 0.9788], ["H", "2i", 0.3118, 0.6352, 0.4133], ["H", "2i", 0.3906, 0.7629, 0.497], ["H", "2i", 0.4039, 0.6855, 0.1088], ["H", "2i", 0.4881, 0.3692, 0.6102], ["P", "2i", 0.1294, 0.223, 0.6827], ["N", "2i", 0.269, 0.0705, 0.1794], ["N", "2i", 0.3531, 0.8301, 0.2914], ["N", "2i", 0.4285, 0.6504, 0.8078], ["F", "2i", 0.0252, 0.1409, 0.5772], ["F", "2i", 0.0414, 0.6307, 0.2805], ["F", "2i", 0.0806, 0.1068, 0.8098], ["F", "2i", 0.179, 0.3367, 0.5546], ["F", "2i", 0.2348, 0.3035, 0.7879], ["F", "2i", 0.3005, 0.0754, 0.6458]]}}, "measured": ["Measured at 140 K: a = 8.022 Å, b = 8.161 Å, c = 9.460 Å, α = 88.12°, β = 87.01° and γ = 74.95° (Inorganic Chemistry, 2004; COD 4310704). The relaxed volume is 6.7% smaller. In the measured cell, the relaxed fractional coordinates put every atom but H within 0.14 Å of its measured place, and every H within 0.24 Å. A measured place of H is often rough, above all where it was found with X-rays, which hardly see H and put it too near the atom that it is bonded to."], "notes_on_the_results": {"notes": ["DFT reaches this structure both by itself and after a learned potential has taken the relaxation's first steps. No distortion of lower symmetry was looked for, except any that an order of spins or orbitals brings, so the crystal may be unstable against one.", "Its volume ends 7% smaller than in the measured structure from which it began. The calculation leaves out thermal and zero-point expansion.", "The strongest bonds, judged by their lengths, form separate C₈H₁₂N₃ and PF₆ groups, and the shortest contact between those is H–H at 1.98 Å. That joins two of one kind of part, and not parts of different kinds. Between atoms other than H it is F–F at 2.75 Å.", "The NH₄F in the mixture lies 11 meV per atom below a measured form, which is in space group P6_3mc (COD 2107259).", "No moments survive from a start with parallel spins.", "The band gap is indirect, from the zone-boundary point k = (0.5, 0, 0.5) to the zone-boundary point k = (0, 0.5, 0.5). The least direct gap lies at a point near k = (0.31, 0.49, 0.29). Here k is in the reciprocal axes of the conventional cell."]}, "run_times": {"relaxation_and_ground_state": ["The learned potential PET-MAD, first guess at the structure, which DFT may not use (60 atoms): 30 s on 4 vCPUs (AMD EPYC).", "r²SCAN+rVV10 single point, 2 runs (60 atoms, spin-polarised): 14 s (18 k-points) and 16 s (3×3×3 k-mesh) on 16 vCPUs (AMD EPYC).", "r²SCAN+rVV10 relaxation, 3 runs (60 atoms): from 24 s (12 k-points, 11 steps) to 61 s (18 k-points, 14 steps) on 16 vCPUs (AMD EPYC), summing to 1.9 min.", "r²SCAN+rVV10 single point with band energies, 2 runs (60 atoms, 3×3×3 k-mesh): 22 s (bands at 54 k-points) and 27 s (bands at 107 k-points) on 16 vCPUs (AMD EPYC).", "Together these used 53 vCPU-minutes."]}}